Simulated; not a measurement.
{"formula": "Sr2Ca(PO4)2", "space_group": "R-3m", "property": "relaxed structure and formation energy", "method": {"name": "r²SCAN", "program": "dft", "known_error": "On oxides and halides in our tests, it missed measured formation enthalpies by 0.07 eV per atom and volumes by 1% on average. Its competing phases and elements may have used any of our builds. Put on one zero, their energies agreed within 0.13 meV per atom in nine of ten, but about one magnetic run in fifty ended in another state."}, "notes": ["The hull is built from a list of measured and predicted phases of these elements, in the same method. Most of those were relaxed by a learned potential and then loosely by DFT, which in a few left the potential's cell as it was.", "A label such as O1 counts that element's sites, in the structure's order.", "The formation energy is relative to fcc Sr (ferromagnetic in r²SCAN, unlike the real metal; the moments lower that metal by about 8 meV per Sr atom), fcc Ca, black P (measured enthalpies usually start from red P or else from white P, which lies higher) and O₂ molecules.", "Our list of phases has no other structure of this formula, so none was compared.", "The gap in r²SCAN is typically 20 to 30% too narrow, by our tests."], "caution": "Some of these results are doubtful; see the notes after them.", "structure": {"cell": {"a": 5.348, "c": 19.52}, "sites": [["Sr", "6c", 0, 0, 0.2049], ["Ca", "3a", 0, 0, 0], ["P", "6c", 0, 0, 0.4037], ["O", "6c", 0, 0, 0.3258], ["O", "18h", 0.1576, 0.8424, 0.5696]], "relaxed_in": "r²SCAN", "before_relaxation": {"source": "a calculated one, made by putting other elements into a structure from the Materials Project or the Crystallography Open Database and relaxing it with the learned potential PET-OMat", "space_group": "R-3m", "cell": {"a": 5.415, "c": 19.726}, "sites": [["Sr", "6c", 0, 0, 0.2059], ["Ca", "3a", 0, 0, 0], ["P", "6c", 0, 0, 0.4036], ["O", "6c", 0, 0, 0.3259], ["O", "18h", 0.1573, 0.8427, 0.5698]]}}, "values": {"formation_energy_eV_per_atom": -3.14, "energy_above_hull_meV_per_atom": 14, "cohesive_energy_eV_per_atom": 5.85, "band_gap_eV": 6.36, "gap_is_direct": false, "least_direct_gap_eV": 6.53, "density_g_per_cm3": 4.18, "volume_Å3_per_atom": 12.4, "magnetic_order": "none", "dimensions_of_bonding": 3, "is_polar": false, "nearest_neighbours_Å": {"P–O": 1.52, "Sr–O": 2.36, "Ca–O": 2.5}, "neighbours": {"Sr": "10 O (1 at 2.36, 3 at 2.66 and 6 at 2.74 Å)", "Ca": "12 O (6 at 2.50 and 6 at 3.09 Å)", "P": "4 O (1 at 1.52 and 3 at 1.55 Å)", "O1": "1 P at 1.52 Å, 1 Sr at 2.36 Å and 3 Ca at 3.09 Å", "O2": "1 P at 1.55 Å, 1 Ca at 2.50 Å and 3 Sr (1 at 2.66 and 2 at 2.74 Å)"}, "shortest_distances_of_other_pairs_Å": {"Ca–P": 3.38, "Sr–Sr": 3.43, "Sr–Ca": 3.98}, "lowest_mixture_of_other_formulas": [{"formula": "Sr3(PO4)2", "space_group": "R-3m", "share_of_atoms": 0.667, "formation_energy_eV_per_atom": -3.162, "structure_is_from": "the Materials Project"}, {"formula": "Ca3(PO4)2", "space_group": "R3", "share_of_atoms": 0.333, "formation_energy_eV_per_atom": -3.138, "structure_is_from": "the Materials Project"}], "energy_above_that_mixture_meV_per_atom": 14}, "notes_on_the_results": {"notes": ["A learned potential took the relaxation's first steps, and DFT finished it. Its relaxation looked for no distortion of lower symmetry, except any that an order of spins or orbitals brings. A separate calculation of its harmonic phonons, in the same method, gave an imaginary mode. That may mean that the crystal would distort at 0 K. These values are for the structure as given.", "Through its 10 O, Sr shares faces with 3 Sr and 4 Ca, edges with 3 P, and corners with 6 Sr and 4 P. Through its 12 O, Ca shares faces with 8 Sr, and edges with 6 Ca and 6 P. Through its 4 O, P shares edges with 3 Sr and 3 Ca, and corners with 4 Sr.", "No moments survive from a start with parallel spins.", "The band gap is indirect, from the zone-boundary point k = (0, 0, 1.5) to Γ. The least direct gap lies at Γ. Here k is in the reciprocal axes of the conventional cell."]}, "run_times": {"relaxation_and_ground_state": ["The learned potential PET-MAD, first guess at the structure, which DFT may not use (13 atoms): 12 s on 4 vCPUs (Intel Xeon).", "r²SCAN single point, 2 runs (13 atoms): 7 s (245 k-points) and 10 s (108 k-points, spin-polarised) on 4 vCPUs (Intel Xeon 6975P-C).", "r²SCAN relaxation (13 atoms, 108 k-points, 5 steps): 7 s on 16 vCPUs (AMD EPYC).", "r²SCAN single point with band energies, 2 runs (13 atoms, 108 k-points): 5 s (bands at 17 k-points) and 7 s (bands at 51 k-points) on 4 vCPUs (AMD EPYC 9R45).", "Together these used 4.6 vCPU-minutes."]}}